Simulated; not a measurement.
{"formula": "KBaMnO4", "space_group": "Pnma", "property": "lattice thermal conductivity", "of": {"temperature_K": 600}, "method": {"name": "the phonons' Boltzmann equation with three-phonon, four-phonon and isotope scattering but none by spins, and wave-like tunnelling between branches, on forces from r²SCAN+U", "program": "The DFT code, phono3py 4.13 and FourPhonon 1.3, with our own scripts for the force constants", "known_error": "In our tests near 300 K, some in PBEsol, crystals that were too anharmonic for this method or had imaginary modes came out at 0.3 to 4 times the measured value."}, "notes": ["The crystal is taken as perfectly ordered, and any mixing of its elements on one kind of site, as in a solid solution, would usually lower the conductivity, and greatly if their masses differ widely.", "The forces are those of the ferromagnetic state that was calculated, at 0 K. Heat that the spins carry is left out, and so is their scattering of phonons. That scattering would lower the lattice's part, above all where the spins are disordered. In our test at 300 K, MnF₂, MnO and MnTe, and NiO and Fe₂O₃ with a U, came out at 0.7 to 1.4 times their measured conductivities, but Cr₂O₃ at 3.4 times.", "An element's sites are numbered in the order in which the structure lists them.", "Wavevectors q are in the reciprocal axes of the conventional cell.", "The remaining notes are on the crystal's structure and ground state.", "In our tests on oxides, the gap in r²SCAN with a U missed measured ones by 0.5 eV on average, and was about as often too wide as too narrow.", "r²SCAN+U can choose the wrong magnetic order, or give one to a crystal that really has none."], "caution": "Some of these results are doubtful; see the notes after them.", "structure": {"cell": {"a": 7.779, "b": 5.802, "c": 10.285}, "sites": [["K", "4c", 0.1584, 0.25, 0.0807], ["Ba", "4c", 0.4906, 0.25, 0.8072], ["Mn", "4c", 0.2327, 0.25, 0.4184], ["O", "4c", 0.0156, 0.25, 0.4189], ["O", "4c", 0.3047, 0.25, 0.5743], ["O", "8d", 0.197, 0.51, 0.8428]], "relaxed_in": "r²SCAN+U (U = 1.7 eV on Mn)", "starting_structure": "a calculated one from the Materials Project"}, "values": {"conductivity_W_per_m_K": null}, "ground_state": {"method": "r²SCAN+U", "program": "dft", "energy_above_hull_meV_per_atom": 0, "magnetic_order": "ferromagnetic", "kind_of_order_is_decided_in_this_method": false}, "notes_on_the_results": {"notes": ["The conductivity isn't settled, since at 600 K the calculated widths of its phonons are on average 19.9% of their frequencies, counting none as over 100%, and we trust this perturbation theory only up to 8%. Without four-phonon scattering, whose calculated rates are unsure once they are so high, the mean width would be 7.0%. The fitted force constants give no imaginary phonon.", "The solution itself came to 0.58 W/(m K), as a mean over directions. That and the figures below may be far off, and count as no values. In our tests, crystals that were too anharmonic mostly came out at 0.4 to 0.9 times their measured conductivities, but CuI at 4 times. The force constants were fitted to the forces in 50 randomly displaced supercells, with Born charges found by perturbation theory with PBEsol+U, on the crystal as relaxed in that, with a U of 3.9 eV on Mn.", "By direction, the solution came to 0.56 W/(m K) along a, 0.60 along b and 0.57 along c.", "The heat capacity is 2.33 MJ/(m³ K). In displacements as large as classical thermal motion's, the cubic forces are 24% of the harmonic ones. The strongest bonds set that figure, which says little of a loosely held atom. Over all the modes, most of which carry little heat, the phonons' widths are on average 19.9% of their frequencies, and would be 7.0% without four-phonon scattering. Four-phonon collisions make 49% of the scattering of those that carry the heat.", "Half of the heat is carried by phonons below 49 cm⁻¹, and nine tenths below 358, in a spectrum that reaches 869 and whose widest gap runs from 376 to 761. Half is carried by free paths of over 1.0 nm, in modes that hold 0.95% of the heat capacity. Half is carried by phonons that are faster than 2.1 km/s, and half by those that live longer than 0.57 ps. These medians follow whichever modes still carry the heat, so more scattering can raise them.", "By frequency, in steps of 100 cm⁻¹ from zero, the shares of the heat are 72, 12, 0, 8, 0, 0, 0, 1 and 5%. By branch, counted from the lowest at each wavevector, the first 6 carry 10, 28, 14, 5, 1 and 2%, and the other 78 together 40%.", "These are the 8 modes with the largest shares of the heat on this mesh of 175 wavevectors, each with its number of equivalent wavevectors, its frequency, speed and lifetime, and their joint share: branch 3 at q = (0, 0, 1/5), ×2, 30 cm⁻¹, 4.3 km/s, 4.1 ps, 7.0%; branch 2 at q = (0, 0, 1/5), ×2, 17 cm⁻¹, 2.5 km/s, 9.5 ps, 5.6%; branch 2 at q = (1/5, 0, 0), ×2, 23 cm⁻¹, 2.6 km/s, 5.1 ps, 4.7%; branch 2 at q = (0, 1/7, 0), ×2, 21 cm⁻¹, 2.6 km/s, 4.0 ps, 3.4%; branch 2 at q = (1/5, 0, 1/5), ×4, 26 cm⁻¹, 2.4 km/s, 2.7 ps, 3.2%; branch 2 at q = (0, 1/7, 1/5), ×4, 27 cm⁻¹, 2.4 km/s, 2.3 ps, 2.7%; branch 2 at q = (1/5, 1/7, 1/5), ×8, 33 cm⁻¹, 2.2 km/s, 1.1 ps, 2.1%; branch 3 at q = (0, 0, 2/5), ×2, 32 cm⁻¹, 2.2 km/s, 4.3 ps, 1.7%. The modes nearest Γ also stand for the longer waves that the mesh misses, so their shares, and those of the lowest frequencies, depend on the mesh. The four-phonon rates are sampled at random, so the lifetime and share of a mode that is scattered mostly that way can be far off.", "It would be 48% higher without four-phonon scattering, the same with one isotope of each element, and the same by relaxation times, which treat every collision as resisting the flow. Tunnelling between modes gives 73% of it, or 0.42 W/(m K), which is left out of the shares of the heat above. Our own correction for the longest sound waves, which phono3py's mesh samples poorly, gives 4% of the conductivity. In grains of 100 nm, whose walls scatter every phonon, it is 0.57 W/(m K), or 98% as much. That includes 0.42 W/(m K) of tunnelling, which was calculated again with the walls' scattering added to the modes' widths. Of the heat in those grains, tunnelling aside, half is carried below 51 cm⁻¹ and nine tenths below 359, and the lowest three branches carry 49%. With tunnelling, the conductivity within such a grain is 0.56 W/(m K) along a, 0.59 along b and 0.55 along c. Tunnelling isn't calculated again for the mean values without four-phonon scattering and with one isotope of each element, but is held at 0.42 W/(m K).", "By the fitted force constants, the lowest optical mode at Γ is 37 cm⁻¹, moving the atoms mostly along b, with 45% of its kinetic energy on O (33% on O1 and 11% on O3) and 40% on Ba; and the lowest mode of the waves that double the cell, at q = (0, 0, 1/2), is 24 cm⁻¹, moving the atoms mostly along b, with 42% of its kinetic energy on Ba, 31% on O (14% on O1 and 15% on O3), 16% on Mn and 11% on K. Under 40 cm⁻¹ the fit can be off by tens of cm⁻¹, and can hide a weak instability. A mode can be low because its atoms are heavy, so these shares needn't show which atom is held most loosely.", "At 600 K its phonons are strongly damped. Heat then also shifts their frequencies, which is left out, and can change the value by a third or more.", "A separate calculation of its harmonic spectrum, by frozen waves, found no imaginary mode at its own wavevectors.", "The remaining notes are on the crystal's structure and ground state.", "The magnetic order is undecided, since the lowest states are too close to rank with confidence.", "The gap depends on the order: in r²SCAN+U and on the same k-points, another state, with opposed spins and no net moment, has a gap that is 0.11 eV wider."]}, "run_times": {"this_property": ["Drawing of randomly displaced supercells: 2 s on 4 vCPUs (AMD EPYC).", "r²SCAN+U single point, 54 runs (spin-polarised): from 15 s (84 atoms, 2 k-points) to 2.2 min (140 atoms, 6 k-points) on 16 vCPUs, summing to 45 min.", "PBEsol+U single point, 2 runs (28 atoms, 24 k-points, spin-polarised): 28 to 31 s each on 4 vCPUs (AMD EPYC).", "PBEsol+U single point (28 atoms, 90 k-points, spin-polarised): 18 s on 16 vCPUs (AMD EPYC).", "PBEsol+U search for the lowest filling of the orbitals (28 atoms, 8 k-points, spin-polarised, light settings): 81 s on 4 vCPUs (AMD EPYC).", "PBEsol+U relaxation (28 atoms, 24 k-points, spin-polarised, 6 steps): 19 s on 16 vCPUs (AMD EPYC).", "PBEsol+U single point with band energies, 3 runs (28 atoms, 90 k-points, spin-polarised): from 17 s (bands at 7 k-points) to 39 s (bands at 58 k-points) on 16 vCPUs (AMD EPYC), summing to 81 s.", "PBEsol+U DFPT permittivity and Born charges with their ground state (28 atoms, 36 k-points, further k-points of its own for the field's response, spin-polarised): 57 s on 16 vCPUs (AMD EPYC).", "phono3py and FourPhonon, phonon Boltzmann transport with three-phonon scattering and randomly sampled four-phonon processes, after a fit of force constants to given forces (28 atoms, 175 three-phonon q-points): 8.9 min on 16 vCPUs (AMD EPYC).", "Together these used 15 vCPU-hours."]}}